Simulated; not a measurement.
{"formula": "KTlAl2Br8", "space_group": "R-3", "property": "band gap", "method": {"name": "HSE06, without phonons or spin–orbit coupling, but for the values that name the coupling", "program": "dft", "known_error": "In our tests on ten halides of Tl or Pb, HSE06 without spin–orbit coupling missed the measured gap by 0.3 eV on average, either way."}, "notes": ["HSE06's band edges were sought on its k-mesh, at points where the ground state's bands lie at or near their edges, and where its own levels pointed to a narrower gap. So a place that symmetry doesn't fix is usually taken from those bands, and is only rough.", "The change that spin–orbit coupling makes to the gap is from HSE06 made self-consistent with it.", "In our tests on five halides of Tl or Pb, HSE06's gap with the coupling was 0.4 to 1.0 eV narrower than the measured one.", "Coordinates of k are in the reciprocal axes of the conventional cell."], "structure": {"cell": {"a": 6.962, "c": 28.433}, "sites": [["K", "3a", 0, 0, 0], ["Tl", "3b", 0, 0, 0.5], ["Al", "6c", 0, 0, 0.241], ["Br", "6c", 0, 0, 0.1604], ["Br", "18f", -0.0061, 0.3898, 0.9349]], "relaxed_in": "r²SCAN+rVV10", "starting_structure": "a calculated one from the Alexandria database"}, "values": {"band_gap_eV": 5.63, "gap_type": "indirect, but nearly direct", "valence_top_at": "zone-boundary point k = (0, 0.5, 1)", "conduction_bottom_at": "near k = (0.06, 0.27, 0.23)", "least_direct_gap_eV": 5.66, "least_direct_gap_at": "near k = (0.28, 0.03, 0.01)", "band_gap_with_spin_orbit_eV": 4.93, "gap_type_with_spin_orbit": "indirect", "least_direct_gap_with_spin_orbit_eV": 4.99}, "ground_state": {"method": "r²SCAN+rVV10", "program": "dft", "energy_above_hull_meV_per_atom": 16, "band_gap_eV": 4.92, "band_gap_with_spin_orbit_eV": 4.21, "magnetic_order": "none"}, "notes_on_the_results": {"notes": ["At their nearest, the two edges' k-points lie 0.27 Å⁻¹ apart."]}, "run_times": {"this_property": ["HSE06 single point with band energies, 2 runs (12 atoms, 16 k-points): 18 s (bands at 3 k-points) and 22 s (bands at 4 k-points) on 16 vCPUs (Intel Xeon).", "HSE06+SOC single point with band energies (12 atoms, 16 k-points, bands at 3 k-points): 2.4 min on 16 vCPUs (Intel Xeon).", "Together these used 50 vCPU-minutes."]}}